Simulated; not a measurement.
{"formula": "NiPt3Si4", "space_group": "P2_1/m", "property": "core-level shift in X-ray photoemission", "of": {"line": "Pt 4f", "reference": "platinum, in space group 225"}, "method": {"name": "r²SCAN without spin–orbit coupling, with a core electron lifted to the Fermi level on one atom in a supercell of 64 atoms, and the valence electrons relaxed (ΔSCF). Our own script subtracts the reference crystal's result", "program": "VASP 6.6.1", "known_error": "In our tests on 43 lines of metals it missed the measured shifts by 0.3 eV on average, and Pd's and Pt's in intermetallics were about 0.6 too high."}, "notes": ["The sites of Pt are numbered as the structure lists them, and a value without a site is the mean over its atoms.", "A positive shift is a higher binding energy than the reference's. The initial-state part is from the level's depth in the ground state, and the screening part is positive where the hole is screened less well than in the reference. Satellites, vibrations and surfaces are left out.", "The level's depth is from the crystal's own cell, and the screening part from two runs of the supercell with the same settings, with the hole and without. There the hole's atom is a species of its own, and the others may have softer PAW files.", "The reference was calculated at its measured structure."], "structure": {"cell": {"a": 5.475, "b": 3.542, "c": 11.809, "beta": 90.08}, "sites": [["Ni", "2e", 0.002, 0.25, 0.3491], ["Pt", "2e", 0.5013, 0.25, 0.9006], ["Pt", "2e", 0.503, 0.25, 0.4035], ["Pt", "2e", 0.9995, 0.25, 0.841], ["Si", "2e", 0.306, 0.25, 0.7001], ["Si", "2e", 0.3152, 0.25, 0.217], ["Si", "2e", 0.82, 0.25, 0.0419], ["Si", "2e", 0.8422, 0.25, 0.5395]], "relaxed_in": "r²SCAN", "starting_structure": "an ordered model of a disordered alloy, made by putting other elements into a structure from the Materials Project or the Crystallography Open Database and relaxing it with the learned potential PET-OMat"}, "values": {"binding_energy_from_the_fermi_level_eV": 73.12, "binding_energy_shift_eV": 2.05, "initial_state_part_eV": 1.32, "screening_part_eV": 0.73, "binding_energy_from_the_fermi_level_by_site_eV": {"Pt1": 73.08, "Pt2": 73.14, "Pt3": 73.14}, "binding_energy_shift_by_site_eV": {"Pt1": 2.01, "Pt2": 2.07, "Pt3": 2.07}, "initial_state_part_by_site_eV": {"Pt1": 1.28, "Pt2": 1.3, "Pt3": 1.38}, "screening_part_by_site_eV": {"Pt1": 0.73, "Pt2": 0.77, "Pt3": 0.69}, "counted_from": "the Fermi level", "reference_counted_from": "the Fermi level"}, "ground_state": {"method": "r²SCAN", "program": "our DFT code", "energy_above_hull_meV_per_atom": 5, "magnetic_order": "none"}, "run_times": {"this_property": ["VASP, r²SCAN ground state with its core levels, 2 runs: 17 s (1 atom, 24×24×24 k-mesh) and 7.3 min (16 atoms, 360 k-points) on 16 vCPUs.", "VASP, r²SCAN ΔSCF core-level binding energy from a ground state and a core-hole run, 4 runs: from 4.8 min (27 atoms, 4×4×4 k-mesh) to 22 min (64 atoms, 30 k-points) on 16 vCPUs (AMD EPYC), summing to 58 min.", "Together these used 17 vCPU-hours.", "Its runs, timed or not, include those on its reference."]}}